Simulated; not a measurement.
{"material": "A free film of non-polar orthorhombic (Pbcn) Hf0.5Zr0.5O2 with (101) faces, 12 layers of cations thick, at its crystal's own lattice, bare", "series": ["A free film of non-polar orthorhombic (Pbcn) Hf0.5Zr0.5O2 with (101) faces, at its crystal's own lattice, bare. What changes is the thickness.", "A free film of Hf0.5Zr0.5O2 with faces that come from the fluorite cube's {110}, 12 layers of cations thick, at its crystal's own lattice, bare. What changes is the phase and its face.", "A free film of a compound in the phase non-polar orthorhombic (Pbcn) with (101) faces, 12 layers of cations thick, at its crystal's own lattice, bare. What changes is the compound."], "method": "Plane-wave PAW DFT in VASP 6.6.1, with static nuclei and a 600 eV cutoff, on a neutral periodic film of Hf12Zr12O48 with 14 Å of vacuum and a dipole correction. It was cut from the crystal's r²SCAN+rVV10 structure (indexed on a cell of 4.949, 5.694 and 5.209 Å at 90.0°, 90.0° and 90.0°), with a face of 5.694 × 7.185 Å at 90.0°. Hf and Zr fill alternate planes, which cross the film. Energies are on a 2×1 k-mesh that is shifted off Γ. Levels are on a 2×2 one with Γ, which can miss a band's edge, and so are HSE06's energies, as differences from r²SCAN+rVV10's. One-shot HSE06 is HSE06's energy and levels on r²SCAN+rVV10's orbitals, without self-consistency. There is no vibrational energy, substrate or electrode. The learned potential PET-MAD, with an electrostatic term of ours, relaxed 1244 arrangements of a face on 3 cuts of the crystal, with the inside held, and then 53 whole films. It also relaxed 10 starts made from the forms that like films take at another thickness or strain, in a smaller cell or in a like compound, or from its own with Hf and Zr exchanged. With steps from PET-MAD, r²SCAN+rVV10 relaxed 4 structures, and this is the lowest that keeps the phase. The others ended +0.00, +0.20 and -0.64 eV from it. No larger cell was searched, and no other phase unless this film or a like one fell into it. Every atom was free, with no symmetry. The other functionals' values are single points on that structure and on its crystal's. By our own marks, a film keeps its phase if at most a twentieth of its middle layers' bonds break, as few are new, and as vectors they lie within 0.35 Å of the crystal's on average. A bond that moves by over 1.2 Å counts as broken.", "known_errors": ["r²SCAN+rVV10's bare surface energies, as means over Wulff shapes, against 17 measured on oxides, nearly all by calorimetry on powders: 28% off on average (our mark is 25%), and 7 are too large in size; the changes between them are 79% off (mark 50%), and 37 of 49 go the right way. This missed our marks. The measurements disagree too: monoclinic ZrO2 has 3.45 J/m² by its heat of solution (Radha et al., 2009), and 1.93 by that of adsorbing water (Drazin and Castro, 2015).", "r²SCAN+rVV10's shifts of the outer atoms, against 18 from diffraction on TiO2, Al2O3, MgO and ZnO: 64% off on average (our mark is 40%), and 12 are too large in size; 16 of 18 have the right sign. This missed our marks.", "The crystals' ionisation energies in HSE06, one-shot or self-consistent, against 9 from photoemission on oxides and GaN: 7% off on average (our mark is 10%), and 3 are too large in size; the changes between them are 71% off (mark 50%), and 24 of 27 go the right way. This missed our marks.", "A search with twice the effort, from another seed, found a lower form, by over 0.02 J/m², in 0 of 40 bare films that keep their phase. The largest gain was 0.00 J/m², or 0% of their mean surface energy.", "The records give the forms so found, but a film with no such start may have missed as much.", "In PBEsol, Quantum ESPRESSO's energies for each area differ from VASP's by 1.1% on average, in 82 of our bare films.", "On average over the 306 of our bare Hf0.5Zr0.5O2 films that had both, one-shot HSE06 differs from self-consistent HSE06 by 0.2% in the energy for each area, +0.05 eV (+0.6%) in the ionisation energy and +0.13 eV (+2.4%) in the gap."], "doubts": ["Some of these results are doubtful; see the notes after them."], "thickness_at_the_crystal's_density_nm": 2.15, "r²SCAN+rVV10_phase": "Of the 66 bonds that its middle has as cut, it has broken 0, and it has made 0 new. As vectors they lie 0.06 Å from the crystal's. The coordination there is 5.8. So it keeps its phase. It is only metastable, as another film that was found lies 0.64 eV a cell (27 meV per cation) lower in r²SCAN+rVV10, at the same lattice. Of the 66 bonds that that one's middle has as cut, it has broken 6, and it has made 13 new. As vectors they lie 0.68 Å from the crystal's. The coordination there is 6.0. So it has left its phase, as it was cut. Of the compound's crystals that we calculated, each turned and strained to fit, the nearest to its middle is tetragonal (P4₂/nmc), with the atoms a root-mean-square 0.28 Å off, and the next is non-polar orthorhombic (Pbcn), at 0.48 Å. That is no close fit.", "energies": {"about": "The film's energy over that of its crystal, for the area of its two faces, so it's their mean.", "surface_energy_J_per_m2": {"r²SCAN+rVV10": 1.786, "r²SCAN": 1.594, "PBEsol": 1.44, "LDA": 1.614, "one-shot HSE06": 1.531, "spread_as_percent_of_the_main_value": 19}, "the_compound's_usual_phase": "monoclinic (P2₁/c)", "the_film's_energy_over_that_phase's_crystal_meV_per_cation": {"r²SCAN+rVV10": 512.1, "r²SCAN": 446.6, "PBEsol": 452.7, "LDA": 537.8, "one-shot HSE06": 408.1}, "its_own_crystal's_part_of_that_meV_per_cation": {"r²SCAN+rVV10": 131.9, "r²SCAN": 107.4, "PBEsol": 146.2, "LDA": 194.4, "one-shot HSE06": 82.2}}, "r²SCAN+rVV10_stress": {"about": "The film's stress beyond its crystal's, as the mean of its two faces. It's positive where a face would shrink, and x is along the cell's first axis.", "surface_stress_N_per_m": {"xx": 2.55, "yy": 4.41, "xy": -0.33}}, "levels_eV": {"the_top's_vacuum_over_the_bottom's": {"r²SCAN+rVV10": 0.07, "r²SCAN": 0.07, "PBEsol": 0.06, "LDA": 0.06}, "about_the_edges": "Against the vacuum beside each face. The film's own edges are its last filled and first empty levels, wherever in the film they lie. The crystal's edges are those of the bulk, placed by the mean potential at the middle layers' cations, so they leave out surface states and confinement.", "the_film's_own_edges": {"r²SCAN+rVV10": {"top": {"ionisation_energy": 6.87, "electron_affinity": 2.5}, "bottom": {"ionisation_energy": 6.79, "electron_affinity": 2.43}, "gap": 4.37}, "one-shot HSE06": {"top": {"ionisation_energy": 7.61, "electron_affinity": 2.05}, "bottom": {"ionisation_energy": 7.54, "electron_affinity": 1.98}, "gap": 5.56}}, "the_crystal's_edges": {"r²SCAN+rVV10": {"top": {"ionisation_energy": 7.32, "electron_affinity": 2.2}, "bottom": {"ionisation_energy": 7.25, "electron_affinity": 2.13}, "gap": 5.12}, "one-shot HSE06": {"top": {"ionisation_energy": 8.08, "electron_affinity": 1.74}, "bottom": {"ionisation_energy": 8.0, "electron_affinity": 1.67}, "gap": 6.33}}}, "r²SCAN+rVV10_structure": {"about": "Coordinations are Hoppe's effective ones, with their weighted bond lengths. An anion's charge is Bader's, with its hydrogens'. A face's anions are those down to 1.2 Å under its outer layer of cations.", "space_group_within_0.05_A": "P1", "its_cut_leaves_two_like_faces": true, "the_crystal": {"coordination": 5.8, "bond_A": 2.089, "bader_charge_e": 2.68, "anions": ["8 O on 3 cations at 2.10 Å, -1.34 e"]}, "layers_of_cations_from_the_top": {"coordination": [5.6, 5.8, 5.7, 5.9, 5.8, 5.8, 5.8, 5.8, 5.8, 5.7, 5.4, 5.1], "bond_A": [2.108, 2.117, 2.087, 2.088, 2.086, 2.089, 2.089, 2.088, 2.089, 2.081, 2.108, 2.088], "bader_charge_e": [2.62, 2.63, 2.65, 2.68, 2.68, 2.68, 2.68, 2.68, 2.68, 2.66, 2.65, 2.61]}, "spacings_between_them_A": [0.868, 2.199, 1.692, 1.862, 1.735, 1.844, 1.746, 1.874, 1.65, 2.111, 1.207], "their_changes_from_the_crystal's_percent": [-51.6, 22.6, -5.7, 3.8, -3.3, 2.8, -2.7, 4.5, -8.0, 17.7, -32.7], "each_face's_anions_and_any_foreign_ones_inside": {"top": ["1 O on 2 cations at 2.01 Å, -1.24 e", "5 O on 3 cations at 2.11 Å, -1.31 e"], "bottom": ["2 O on 2 cations at 2.02 Å, -1.26 e", "3 O on 3 cations at 2.13 Å, -1.32 e"]}, "cell_A": [[5.694, 0.0, 0.0], [0.0, 7.185, 0.0], [0.0, 0.0, 34.2]], "fractional_positions": {"O": "0.4978 0.4542 0.7952; 0.0545 0.7806 0.7900; 0.9914 0.3168 0.7870; 0.6178 0.8334 0.7827; 0.2238 0.0612 0.7540; 0.6427 0.1813 0.7433; 0.1028 0.5661 0.7324; 0.6027 0.5697 0.7291; 0.8855 0.9054 0.7096; 0.4209 0.8832 0.6926; 0.3745 0.2863 0.6856; 0.8827 0.3397 0.6749; 0.1204 0.6213 0.6468; 0.6238 0.6466 0.6386; 0.6035 0.0448 0.6287; 0.1003 0.0592 0.6269; 0.9089 0.3540 0.5919; 0.4007 0.3775 0.5898; 0.4045 0.7738 0.5764; 0.9033 0.7944 0.5724; 0.1100 0.0847 0.5408; 0.6078 0.1144 0.5352; 0.6012 0.5101 0.5248; 0.1004 0.5332 0.5197; 0.9002 0.8298 0.4877; 0.4021 0.8456 0.4836; 0.3924 0.2465 0.4730; 0.8909 0.2710 0.4667; 0.1021 0.5616 0.4359; 0.6024 0.5877 0.4293; 0.5973 0.9865 0.4201; 0.0957 0.0101 0.4150; 0.9078 0.3090 0.3807; 0.4049 0.3169 0.3802; 0.3796 0.7158 0.3678; 0.8756 0.7472 0.3616; 0.0936 0.0328 0.3313; 0.5980 0.0671 0.3242; 0.5871 0.4653 0.3139; 0.0925 0.4820 0.3056; 0.4001 0.7874 0.2792; 0.9115 0.8021 0.2721; 0.3508 0.1838 0.2662; 0.8257 0.2609 0.2533; 0.4169 0.5036 0.2242; 0.9772 0.5536 0.2167; 0.5493 0.8838 0.2161; 0.1052 0.0361 0.2048", "Hf": "0.8139 0.5634 0.7784; 0.3349 0.7937 0.7486; 0.6711 0.1194 0.6857; 0.1791 0.3365 0.6378; 0.6875 0.5712 0.5817; 0.1838 0.8072 0.5302; 0.6785 0.0488 0.4774; 0.1776 0.2839 0.4265; 0.6717 0.5214 0.3711; 0.1574 0.7490 0.3223; 0.6565 0.0113 0.2644; 0.1408 0.2929 0.2262", "Zr": "0.8876 0.0334 0.7722; 0.3261 0.3376 0.7512; 0.8351 0.6351 0.6855; 0.3300 0.8427 0.6346; 0.8216 0.0751 0.5818; 0.3133 0.3130 0.5318; 0.8085 0.5524 0.4768; 0.3085 0.7879 0.4256; 0.8011 0.0325 0.3714; 0.2922 0.2644 0.3236; 0.7002 0.5456 0.2581; 0.2181 0.7853 0.2258"}}, "notes_on_the_results": {"doubts": ["Any faces with which it leaves its phase are passed over, so its faces needn't be those that it has at other thicknesses.", "No barrier towards the lower film was calculated, so this one may only rest on a shoulder on the way there."]}, "run_times": ["a crystal's r²SCAN+rVV10 relaxation in VASP, with steps from PET-MAD, 5 runs (12 to 24 atoms): 246 to 776 s each on 16 vCPUs (AMD EPYC, Intel Xeon).", "a search of the faces with the learned potential PET-MAD, 4 runs (72 atoms): 341 to 542 s each on 16 vCPUs (AMD EPYC).", "a film's r²SCAN+rVV10 relaxation in VASP, with steps from PET-MAD, 4 runs (72 atoms): 984 to 1,343 s each on 16 vCPUs (AMD EPYC, Intel Xeon).", "relaxations with the learned potential PET-MAD, 4 runs (72 atoms): 54 to 133 s each on 8 vCPUs (AMD EPYC, Intel Xeon).", "a film's single points in VASP, in r²SCAN+rVV10, r²SCAN, PBEsol and the LDA, with Bader's charges by critic2 (72 atoms): 1,324 s on 16 vCPUs (AMD EPYC).", "a film's one-shot HSE06 single point in VASP, after one in r²SCAN+rVV10 (72 atoms): 847 s on 32 vCPUs (Intel Xeon).", "a crystal's single points in VASP, in r²SCAN+rVV10, r²SCAN, PBEsol and the LDA, with Bader's charges by critic2 (12 atoms): 194 s on 8 vCPUs (Intel Xeon).", "a crystal's one-shot HSE06 single point in VASP, after one in r²SCAN+rVV10, 3 runs (12 atoms): 189 to 210 s each on 8 vCPUs (AMD EPYC, Intel Xeon).", "a crystal's single points in VASP, in r²SCAN+rVV10, r²SCAN, PBEsol and the LDA, with Bader's charges by critic2, 2 runs (12 atoms): 199 to 322 s each on 16 vCPUs (AMD EPYC, Intel Xeon)."]}